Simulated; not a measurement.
{"formula": "IrSb3", "space_group": "Im-3", "property": "the elastic constants, and the bulk, shear and Young's moduli, in a hybrid", "method": {"name": "small strains in a hybrid, starting from the crystal as relaxed in r²SCAN0", "program": "dft", "run_in": "r²SCAN0", "as_run": ["The DFT code strained the relaxed crystal in r²SCAN0. Its stresses are corrected for a coarse k-mesh by runs of r²SCAN."], "in_general": "The crystal is strained slightly along each independent direction, in the hybrid that relaxed it and its own magnetic order. Each cell's atoms are relaxed on a coarse k-mesh, and r²SCAN's change of stress on a fine one corrects for that, except in a magnetic or correlated insulator, or where a strain nearly closes r²SCAN's gap. The moduli are Hill's means at 0 K. The DFT code relaxes the crystal and each strained cell's atoms, and gives the stresses. Our own scripts combine them and fit the constants.", "caveats": ["Those differ slightly, which adds to the error of any difference between the runs, and can by itself fail a check."]}, "notes": ["The DFT code strained the relaxed crystal in r²SCAN0. Its stresses are corrected for a coarse k-mesh by runs of r²SCAN."], "values": {"bulk_modulus_in_GPa": 122, "shear_modulus_in_GPa": 79, "Young's_modulus_in_GPa": 195}, "structure": {"cell": {"a": 9.241}, "sites": [["Ir", "8c", 0.25, 0.25, 0.25], ["Sb", "24g", 0, 0.1529, 0.3403]], "relaxed_in": "r²SCAN0", "starting_structure": "a measured one from the Crystallography Open Database"}, "notes_on_the_results": {"notes": ["Elastic constants in GPa (atoms relaxed under strains of about 1%): C₁₁ = 248, C₁₂ = 58.5, C₄₄ = 69.9.", "A polycrystal, by Hill's mean: bulk modulus 122 GPa, shear modulus 79.0 GPa, Young's modulus 195 GPa, Poisson's ratio 0.23.", "Held at the hybrid's lattice and not its own, and with its atoms relaxed, r²SCAN gives a bulk modulus of 124 GPa and a shear modulus of 71.7 GPa."]}, "run_times": {"this_calculation": ["r²SCAN relaxation in a fixed cell for the elastic constants, 3 runs (16 atoms, 7×7×7 k-mesh): from 51 s (3 steps) to 86 s (4 steps) on 16 vCPUs, summing to 3.6 min.", "r²SCAN0 relaxation in a fixed cell for the elastic constants, 2 runs (16 atoms, 2×2×2 k-mesh): 19 s (4 steps) and 21 s (5 steps) on 16 vCPUs (AMD EPYC).", "r²SCAN single point for the elastic constants, 2 runs (16 atoms, 2×2×2 k-mesh): 15 s each on 4 vCPUs (Intel Xeon).", "r²SCAN single point for the elastic constants, 2 runs (16 atoms, 7×7×7 k-mesh): 19 to 40 s each on 16 vCPUs.", "Together these used 86 vCPU-minutes."]}}